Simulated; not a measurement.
{"formula": "Bi3FeO6", "space_group": "Cmc2_1", "property": "spontaneous polarisation and its reversal", "method": {"name": "r²SCAN+U (U = 2.5 eV on Fe), with a search for a non-polar structure from which the Berry phase could be followed, at 0 K", "program": "The DFT code, with our own scripts for that search", "known_error": "The search can miss a real ferroelectric, as in our tests it did NaNO₂, which reverses by turning its groups."}, "notes": ["The values leave out spin–orbit coupling.", "The remaining notes are on the crystal's structure and ground state.", "In our tests on oxides, the gap in r²SCAN with a U missed measured ones by 0.5 eV on average, and was about as often too wide as too narrow.", "With spin–orbit coupling a gap in r²SCAN+U is usually too narrow, so it needn't be nearer the real one than the gap without.", "r²SCAN+U can choose the wrong magnetic order, or give one to a crystal that really has none."], "values": {"spontaneous_polarisation_μC_per_cm2": null, "switching_barrier_upper_bound_meV_per_atom": null, "polar_well_depth_upper_bound_meV_per_atom": null, "ideal_switching_field_upper_bound_MV_per_cm": null}, "structure": {"cell": {"a": 9.512, "b": 11.786, "c": 5.503}, "sites": [["Bi", "4a", 0, 0.1028, 0], ["Bi", "8b", 0.193, 0.3836, -0.0132], ["Fe", "4a", 0, 0.3063, 0.54], ["O", "4a", 0, 0.2744, 0.2079], ["O", "4a", 0, 0.4421, 0.7199], ["O", "8b", 0.1526, 0.034, 0.252], ["O", "8b", 0.1631, 0.2468, 0.7009]], "relaxed_in": "r²SCAN+U (U = 2.5 eV on Fe)", "starting_structure": "a calculated one from the Alexandria database"}, "ground_state": {"method": "r²SCAN+U", "program": "dft", "energy_above_hull_meV_per_atom": 70, "magnetic_order": "antiferromagnetic"}, "notes_on_the_results": {"notes": ["No polarisation is given. It would be the change from a non-polar structure that lies halfway between the crystal and a copy with its whole polarisation reversed. No such structure was found in the crystal's own cell that the atoms could reach by moving directly, without colliding, by up to 1.2 Å each and 0.56 Å as a root mean square. A non-polar structure that leads to no such copy may still lie within those distances. Routes that move the atoms far, as a large turn of a group does, or that shear the cell much, as sliding layers do, aren't tried. Nor are those in which spins turn over, or electrons hop between atoms."]}}